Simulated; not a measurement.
{"formula": "CaYCo4Ge4", "space_group": "P4/mmm", "property": "altermagnetism and spin splitting", "method": {"name": "r²SCAN", "program": "The DFT code and BoltzTraP2 26.3.1", "known_error": "Its classing of a given order agreed with a second analysis for all 137 antiferromagnets in our tests, and r²SCAN overstated the largest splitting by 40% in the one metal that we set against photoemission (Yang et al., arXiv:2405.12575)."}, "notes": ["In the calculated order, spins are opposed in all of the Co–Co pairs at 2.80 Å and in none at 3.96 Å. The real crystal's pattern can be another.", "The remaining notes are on the crystal's structure and ground state.", "r²SCAN puts the magnetic metals Cr, Fe and Co too low in energy beside many of their compounds, so one that has been made can seem unstable, most of all where that element is among its competing phases."], "caution": "The crystal's structure or ground state is in some doubt; see the notes after the results.", "values": {"is_altermagnet": true, "largest_spin_moment_within_a_sphere_μB": 0.86, "wave_type": "d", "mean_splitting_in_the_top_1_eV_of_filled_states_eV": 0.058, "mean_splitting_in_the_bottom_1_eV_of_empty_states_eV": 0.059, "largest_splitting_in_those_filled_states_eV": 0.386, "largest_spin_polarisation_of_a_current_percent": 11, "is_clearly_below_other_sorts_of_order": false, "best_other_order_less_best_altermagnet_meV_per_magnetic_atom": 1.9}, "structure": {"cell": {"a": 3.957, "c": 10.155}, "sites": [["Ca", "1a", 0, 0, 0], ["Y", "1d", 0.5, 0.5, 0.5], ["Co", "4i", 0, 0.5, 0.2535], ["Ge", "2g", 0, 0, 0.3728], ["Ge", "2h", 0.5, 0.5, 0.1316]], "relaxed_in": "r²SCAN", "starting_structure": "a guess, made by putting other elements into a structure that a learned potential had relaxed, and scaling its cell"}, "ground_state": {"method": "r²SCAN", "program": "dft", "energy_above_hull_meV_per_atom": 6, "magnetic_order": "antiferromagnetic"}, "notes_on_the_results": {"notes": ["It is an altermagnet, of d-wave type. No translation or inversion takes one spin's atoms to the other's, but a fourfold rotation does. So the two spins' bands are split, with a sign that changes across two surfaces through Γ. Of the orders that were searched, the best that isn't an altermagnet lies within 4 meV per Co of it, which is too close to rank. That compares the best order of each sort on the structure and k-points of the search's rougher runs, and so leaves out what each gains by relaxing. The two oppose about the same shares of the near pairs of spins, so a list of orders by those shares may show them as one. An order that alternates from cell to cell is no altermagnet. For each of the 5 distinct ways to double the cell, the one that is most like this order was also run, with no atom moved from this order's own relaxed structure. The lowest of those, which alternates across the (001) planes, lies within 4 meV per Co of it, which is too close to rank. Of the others, 1 couldn't be compared, since it turned into an altermagnet as the electrons converged. The energy that is given for the best other order counts the lowest of the doubled cells too.", "The splittings leave out spin–orbit coupling, and are between each band and the same band of the other spin at its k-point. A mean splitting is over a mesh of 1,009 k-points that is skewed to keep off the planes where symmetry allows no splitting. The largest splitting found in the top 1 eV of the filled states is 0.39 eV, between −0.30 and +0.09 eV from the Fermi level, at a point near k = (0.44, 0, 0). Bands are paired in order of energy, which understates a splitting where they cross. By BoltzTraP2, at 300 K and with one relaxation time for both spins, a current is polarised by up to 11%, one way along [0 1 0] and the other way along [1 0 0]. Here k is in the reciprocal axes of the conventional cell.", "The remaining notes are on the crystal's structure and ground state.", "DFT often gives a metal weak moments that the real one lacks, so this one's may not be real."]}, "run_times": {"this_property": ["r²SCAN single point with band energies (10 atoms, 588 k-points, bands at 504 k-points, spin-polarised): 51 s on 16 vCPUs (AMD EPYC).", "BoltzTraP2, band interpolation and Boltzmann transport for one spin (10 atoms, 7 bands, 250 irreducible k-points): 3 s on 16 vCPUs (AMD EPYC).", "r²SCAN single point (10 atoms, 256 k-points, spin-polarised): 38 s on 4 vCPUs (AMD EPYC).", "r²SCAN single point, 9 runs (20 atoms, 128 k-points, spin-polarised): 19 s to 1.8 min each on 16 vCPUs (AMD EPYC), summing to 8.4 min.", "Together these used 2.5 vCPU-hours."]}}